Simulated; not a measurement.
{"formula": "In7GaO12", "space_group": "C2/c", "property": "vacancy", "of": {"defect": "In vacancy", "site": ["In", "4e", 0, 0.2204, 0.25], "charge": 0}, "method": {"name": "r²SCAN supercell, relaxed in a fixed cell", "program": "dft", "known_error": "In 25 pure metals the vacancy's energy was 0.3 eV from the measured one on average and up to 1.1 eV off, and five vacancies other than O's in compounds with a gap were 0.2 to 1.1 eV too low; no alloy or metallic compound was checked, and of magnetic compounds only two oxides, whose O vacancies were 0.3 and 0.9 eV too high."}, "notes": ["It is in a supercell of 80 atoms that repeats every 10.0 Å.", "In the compound the chemical potential of In is at most its element's, and wherever it is lower, the vacancy costs less by as much.", "Only the neutral defect was calculated, though in a crystal with a gap a charged one may cost less.", "An element's sites are numbered in the order in which the structure lists them.", "The remaining notes are on the crystal's structure and ground state.", "The gap of an oxide of Zn, Cd, In or tetravalent Sn in r²SCAN is often half the real one."], "structure": {"cell": {"a": 14.171, "b": 10.045, "c": 10.043, "beta": 134.84}, "sites": [["In", "4a", 0, 0, 0], ["In", "4e", 0, 0.2204, 0.25], ["In", "4e", 0, 0.7093, 0.25], ["In", "8f", 0.2148, 0.2512, 0.7178], ["In", "8f", 0.2446, 0.4973, 0.5299], ["Ga", "4b", 0, 0.5, 0], ["O", "8f", 0.0841, 0.3729, 0.4545], ["O", "8f", 0.098, 0.1341, 0.7419], ["O", "8f", 0.1269, 0.3665, 0.0392], ["O", "8f", 0.1336, 0.4155, 0.7617], ["O", "8f", 0.1346, 0.1396, 0.2293], ["O", "8f", 0.1398, 0.0983, 0.5065]], "relaxed_in": "r²SCAN", "starting_structure": "an ordered model of a disordered alloy, made by putting other elements into a structure from the Materials Project or the Crystallography Open Database and relaxing it with the learned potential PET-OMat"}, "values": {"formation_energy_with_its_atom_put_in_its_element_eV": 8.33, "the_same_with_no_atom_moved_eV": 10.23, "element_as": "tetragonal In (space group I4/mmm)", "change_of_net_moment_muB": 1.0}, "ground_state": {"method": "r²SCAN", "program": "dft", "energy_above_hull_meV_per_atom": 19, "magnetic_order": "none"}, "notes_on_the_results": {"notes": ["Of the sites that DFT relaxed, the cheapest is In2.", "Relaxing moves the nearest atoms: 6 O by between 0.35 Å inwards and 0.21 Å outwards. That counts only the distance from the site, and the whole move is up to 0.83 Å. The distances that shorten by 0.4 Å or more, to under 3.6 Å, are 1 O–O from 2.96 to 1.32 Å, 2 In–O from 3.87 to 3.25 Å, 2 Ga–O from 4.03 to 3.40 Å and 2 O–O from 4.41 to 3.57 Å.", "The crystal's gap in r²SCAN is 1.71 eV, and the vacancy leaves 3.0 electrons in it, about 0.4 eV above the valence band. Further filled levels lie up to about 0.3 eV above the valence band.", "A learned potential (PET-OMat) gave DFT its first guesses. It also pushed the atoms around this vacancy to look for other minima, and the lowest that it reached in that way led DFT to the form that counts. Such a search can miss a still lower one. 12 further starting structures for DFT, on three of the sites, had a new bond between two of the vacancy's anions. Those gave no clearly lower form. Also relaxed: In4 from a pushed guess, 0.04 eV higher (its largest move is O's 0.84 Å, its shortest new contact is O–O at 1.32 Å and its highest filled level lies about 0.5 eV above the valence band); In5 from a pushed guess, 0.05 eV higher (its largest move is O's 0.85 Å, its shortest new contact is O–O at 1.32 Å and its highest filled level lies about 0.5 eV above the valence band); In3 from a pushed guess, 0.15 eV higher (its largest move is O's 0.81 Å, its shortest new contact is O–O at 1.32 Å and its highest filled level lies about 0.5 eV above the valence band); In1 from a pushed guess, 0.76 eV higher; In4 from a starting structure with bonded anions, 0.78 eV higher; In2 from a starting structure with bonded anions, 1.00 eV higher; In3 from its first guess, 1.07 eV higher; In5 from its first guess, 1.11 eV higher; In4 from its first guess, 1.16 eV higher; In2 from its first guess, 1.27 eV higher; In5 from a starting structure with bonded anions, 1.28 eV higher; In5 from a starting structure with bonded anions, 1.35 eV higher; and 8 more."]}, "run_times": {"this_property": ["The learned potential PET-OMat, relaxations of a supercell with a vacancy (79 atoms, 5 defect positions): 92 s on 16 vCPUs (Intel Xeon).", "r²SCAN relaxation in a fixed cell, 47 runs (8 k-points): from 29 s (79 atoms, 4 steps) to 3.6 min (79 atoms, spin-polarised, 9 steps) on 16 vCPUs (AMD EPYC), summing to 79 min.", "r²SCAN single point, 63 runs: from 14 s (40 atoms, 54 k-points) to 3.7 min (79 atoms, 8 k-points, spin-polarised) on 16 vCPUs, summing to 69 min.", "r²SCAN single point (40 atoms, 16 k-points): 13 s on 4 vCPUs (AMD EPYC).", "Together these used 40 vCPU-hours.", "Its runs, timed or not, include those on the perfect crystal, but not any shared ones behind its element's energy."]}}